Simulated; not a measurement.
{"title": "Al(CH₃)₃(g) → Al(CH₃)₂* + CH₃*, at two bonded surface atoms (bare Al and bare N) on AlN(11-20)", "sort": "dissociative adsorption", "process": "epitaxy on AlN from the vapour, or its doping, pretreatment or contamination", "equation": "Al(CH₃)₃(g) → Al(CH₃)₂* + CH₃*", "surface": "AlN(11-20): the unreconstructed a-plane. It is clean. The site is two bonded surface atoms (Al and N), which are bare. In the equation, * marks a group on the surface.", "molecules": ["trimethylaluminium"], "series": [{"series": "dissociative adsorption, as the crystal changes (reaction: Al(CH₃)₃(g) → Al(CH₃)₂* + CH₃*; face: (11-20); cover of the other sites: none; site: two bonded surface atoms)", "what_changes": "the crystal", "here": "AlN, at two bonded surface atoms (bare Al and bare N)"}, {"series": "dissociative adsorption, as the face changes (reaction: Al(CH₃)₃(g) → Al(CH₃)₂* + CH₃*; crystal: AlN; cover of the other sites: none)", "what_changes": "the face", "here": "(11-20), at two bonded surface atoms (bare Al and bare N)"}, {"series": "dissociative adsorption, as the reaction changes (crystal: AlN; face: (11-20); cover of the other sites: none; at two bonded surface atoms (bare Al and bare N))", "what_changes": "the reaction", "here": "Al(CH₃)₃(g) → Al(CH₃)₂* + CH₃*"}], "method": {"slab": "The slab has 5 atomic layers, and was built at the bulk's r²SCAN+rVV10 lattice constants. Its lowest layer is held, as is the underside's ending of H. The top's reconstruction and cover were chosen, and weren't tested against others. For this record DFT relaxed all but the 32 held atoms of the slab's 96 (Al₄₀N₄₀H₁₆), in a periodic cell of 10.75 by 9.95 Å at 90° (1.07 nm²) that is 25 Å high.", "dft": "Plane-wave PAW DFT in our DFT code, with a cutoff of 510 eV (around which the plane waves fade out), a 2×2 mesh of k-points shifted from Γ by 0.5 and 0.5 of a step, Gaussian smearing of 0.02 eV and a dipole correction. Each gas is one molecule in a box, at the same cutoff. Structures were converged on r²SCAN+rVV10's own forces, to 0.03 eV/Å unless a doubt says otherwise, by our optimiser, in which a learned potential only chooses the next point. Each energy is then a single point with a search for lower electronic states, magnetic ones included. The values in HSE06-D3(BJ), rev-vdW-DF2, RPBE and ωB97M-V are such single points on r²SCAN+rVV10's structures, and not those methods' own minima or saddles. RPBE has no dispersion term, so can put a state that dispersion binds, as it does a large adsorbed molecule, far too high.", "search": "Paths were searched with the potential PET-MAD (PET-MAD-S 1.6, learned from r²SCAN without spin), with D3(BJ) added. From 2 choices of reacting atoms it relaxed 100 poses with the bonds half made, tried to climb from 20 of them to saddles, and drove the bonds from 26 other starts, and found 14 paths, repeats included. The choices were of these sorts: Al(CH₃)₂ goes to the Al atom and CH₃ to the N atom; Al(CH₃)₂ goes to the N atom and CH₃ to the Al atom. 3 of the lowest paths were then tried in DFT. The record gives one that runs downhill from the gas if there is one, and otherwise the lowest, preferring those without side reactions. A lower path, or another reaction altogether, may exist. Any barrier between the gas and the path's start wasn't searched for in DFT.", "zero_point_terms": "They are harmonic, from the vibrations of 19 atoms at and around the reacting bonds, with all the others held. Each is for r²SCAN+rVV10's own states, and needn't suit a method whose value is between others.", "warnings": "The optimiser's points go through the program's interface for dynamics, which can warn of a trajectory's energy whenever the search jumps to an unrelated structure. A real change of electronic state at a given structure shows against its single point, and is then listed as a doubt."}, "known_errors": ["This sort of step missed our check against measurements. Against 3 measured activation energies of hydrides' and HCl's sticking on Si(001) and Ge(001), with zero-point terms added and the lowest of our mechanisms for each, r²SCAN+rVV10 was off by 0.33 eV on average (98% of their mean size), and too low in each. On the same structures the error was 0.26 eV (77%) in HSE06-D3(BJ), 0.21 eV (62%) in rev-vdW-DF2, 0.19 eV (57%) in RPBE. An apparent activation energy of sticking is only a rough measure of the saddle's energy from the gas.", "In 94 random steps of this kind, a second search with two to four times the tries found a path more than 0.1 eV lower, or one with no barrier, in 6, where barriers averaged 1.0 eV. Six slower ones hadn't ended, and neither search can find a mechanism that wasn't among its routes.", "On our structures, mostly of non-metals, VASP's single points repeated 133 of r²SCAN+rVV10's barriers to 0.008 eV on average (1% of their mean size), and 159 reaction energies to 0.012 eV (1%). A finer k-mesh moved such values by under 0.01 eV on average (under 1%), and by 0.17 eV at most.", "Energies are electronic ones, extrapolated to no smearing, with no zero-point, thermal or entropy terms and no spin–orbit coupling. They hold for this slab and coverage, and the slab's size wasn't varied for this case."], "reacting_bonds": {"site_and_mechanism": "Al(CH₃)₂ goes to the N atom and CH₃ to the Al atom", "bonds_to_form": ["Al97–N7", "C98–Al10"], "bonds_to_break": ["Al97–C98"]}, "outcome": "No stable product was found. The atoms were dragged into the product's bonding, and fell out of it when they were let go.", "values": [{"quantity": "barrier", "definition": "No saddle was found, in r²SCAN+rVV10. The other methods didn't test that.", "eV": null}, {"quantity": "adsorption energy", "definition": "The energy of the adsorbed complex less that of the reactants apart. It's negative where the gas binds, before it reacts. Only places near the reacting sites were searched.", "eV": {"r²SCAN+rVV10": -3.02, "HSE06-D3(BJ)": -3.25, "rev-vdW-DF2": -2.63, "RPBE": -1.46, "ωB97M-V": -2.98}, "agreement": "The slab's 4 methods with dispersion agree on the sign, and span 0.62 eV, or 21% of r²SCAN+rVV10's value. RPBE, without dispersion, has the same sign as r²SCAN+rVV10.", "zero_point_term_to_add_eV": {"r²SCAN+rVV10": 0.11}}], "states": {"about": "All of these are r²SCAN+rVV10's, unless a key names another method. An atom's number is its place in the cell, and a bonded neighbour is any atom within about 1.3 times the sum of the covalent radii, which at a saddle can be a mere contact. Energies count from the surface before the step, with any arriving gas far away. A slab's gap and edges are those of the whole thin slab at its k-points, surface states and underside included, so they aren't the material's own. Those points omit Γ, so they can overstate even the slab's gap, and serve only to compare states. Where a molecule has no bound empty level, its LUMO is a state of its box. The dipole is the whole cell's, and is positive where its positive end is on top.", "in_order": [{"state": "the surface before the step", "is": "a minimum", "bonded_neighbours_Å": {"N7": "Al5 1.78, Al10 1.79, Al25 1.85", "Al10": "N12 1.78, N7 1.79, N24 1.85"}, "bader_charges_e": {"N7": -2.44, "Al10": 2.44}, "gap_eV": {"r²SCAN+rVV10": 4.05, "HSE06-D3(BJ)": 4.75}, "band_edges_from_the_vacuum_eV": {"r²SCAN+rVV10": {"highest_filled": -6.04, "lowest_empty": -1.99}, "HSE06-D3(BJ)": {"highest_filled": -6.51, "lowest_empty": -1.76}}, "dipole_e_Å": 0.8}, {"state": "the arriving gas", "is": "a molecule of AlC₃H₉", "lengths_Å": {"Al97–C98": 1.95}, "bonded_neighbours_Å": {"Al97": "C106 1.95, C102 1.95, C98 1.95", "C98": "H100 1.09, H101 1.09, H99 1.10, Al97 1.95"}, "bader_charges_e": {"Al97": 2.35, "C98": -0.75}, "homo_lumo_gap_eV": {"r²SCAN+rVV10": 5.76, "HSE06-D3(BJ)": 6.41}}, {"state": "the adsorbed complex", "is": "a minimum off the path, the lowest that was found with the gas whole, which may lie at another site", "energy_eV": -3.02, "lengths_Å": {"Al97–C98": 1.96, "Al97–N7": 1.9, "Al97–Al5": 2.6}, "bonded_neighbours_Å": {"Al5": "N4 1.81, N19 1.88, N7 1.90, C102 2.11", "N7": "Al10 1.82, Al97 1.90, Al5 1.90, Al25 1.90", "Al97": "N7 1.90, C98 1.96, C106 1.98, C102 2.13", "C98": "H100 1.09, H99 1.10, H101 1.10, Al97 1.96"}, "bader_charges_e": {"Al5": 2.49, "N7": -2.52, "Al97": 2.42, "C98": -0.74, "sum over the atoms from the gas": -0.05}, "gap_eV": {"r²SCAN+rVV10": 3.94, "HSE06-D3(BJ)": 4.72}, "dipole_e_Å": 0.9, "other_bonds_since_the_reactants": "Al5–C102, Al9–C106 and Al9–H107 formed"}, {"state": "the path's start", "is": "a minimum", "energy_eV": -2.99, "lengths_Å": {"Al97–N7": 1.85, "C98–Al10": 2.18, "Al97–C98": 2.1}, "other_bonds_since_the_reactants": "Al5–C102 formed"}, {"state": "the path's end", "is": "no minimum, but the point to which the atoms were dragged", "energy_eV": -2.68, "lengths_Å": {"Al97–N7": 1.82, "C98–Al10": 2.06, "Al97–C98": 2.6}, "other_bonds_since_the_reactants": "Al5–C102 formed"}]}, "structures": {"about": "Positions in Å of the reacting groups and the atoms that hold them, with the vacuum along +z. The slab is periodic in its plane, so two bonded atoms may be printed a cell apart. The minima and saddles are r²SCAN+rVV10's.", "the path's start": "Al5 4.57 2.49 13.45; N7 4.48 4.37 13.45; Al10 6.23 5.05 13.48; N12 6.27 6.85 13.48; N24 7.16 4.39 11.99; Al25 3.57 4.99 11.97; Al97 4.51 4.28 15.30; C98 6.59 4.50 15.55; H99 6.74 5.35 16.22; H100 6.65 3.57 16.14; H101 7.55 4.40 15.00; C102 3.91 2.29 15.52; H103 4.52 2.03 16.39; H104 2.88 2.47 15.86; H105 3.83 1.30 15.02; C106 3.53 5.43 16.52; H107 3.66 5.15 17.57; H108 3.85 6.48 16.43; H109 2.45 5.42 16.32"}, "run_times": ["relaxations with the learned potential PET-MAD and D3(BJ) (96 atoms): 39 s on 8 vCPUs (AMD EPYC).", "search for the step's paths with the learned potential PET-MAD and D3(BJ) (109 atoms): 7,429 s on 16 vCPUs (AMD EPYC).", "r²SCAN+rVV10 relaxation in our DFT code, with the learned potential PET-MAD choosing the steps, 5 runs (96 to 109 atoms): 40 to 484 s each on 16 vCPUs (AMD EPYC 9755, Intel Xeon).", "r²SCAN+rVV10 single point in our DFT code, with a search for lower electronic states, 7 runs (96 to 109 atoms): 53 to 412 s each on 16 vCPUs (AMD EPYC, Intel Xeon).", "r²SCAN+rVV10 relaxation of a molecule in our DFT code, with the learned potential PET-MAD choosing the steps (13 atoms): 23 s on 8 vCPUs (AMD EPYC).", "r²SCAN+rVV10 single point of a molecule in our DFT code, with a search for lower electronic states (13 atoms): 24 s on 8 vCPUs (AMD EPYC).", "r²SCAN+rVV10 search for saddles and their ends in our DFT code, with the learned potential PET-MAD choosing the steps (109 atoms): 1,847 s on 16 vCPUs (AMD EPYC 9755).", "rev-vdW-DF2 single point of a molecule in our DFT code, with a search for lower electronic states (13 atoms): 16 s on 8 vCPUs (AMD EPYC).", "RPBE single point of a molecule in our DFT code, with a search for lower electronic states (13 atoms): 10 s on 8 vCPUs (AMD EPYC).", "HSE06-D3(BJ) single point of a molecule in our DFT code, with a search for lower electronic states (13 atoms): 24 s on 8 vCPUs (AMD EPYC).", "ωB97M-V single point of a molecule in our DFT code, with a search for lower electronic states (13 atoms): 51 s on 8 vCPUs (AMD EPYC).", "rev-vdW-DF2 single point in our DFT code, with a search for lower electronic states, 2 runs (96 to 109 atoms): 52 to 63 s each on 16 vCPUs (AMD EPYC, Intel Xeon).", "RPBE single point in our DFT code, with a search for lower electronic states, 2 runs (96 to 109 atoms): 51 to 91 s each on 16 vCPUs (AMD EPYC, Intel Xeon).", "HSE06-D3(BJ) single point in our DFT code, with a search for lower electronic states, 2 runs (96 to 109 atoms): 363 to 542 s each on 16 vCPUs (Intel Xeon).", "ωB97M-V single point in our DFT code, with a search for lower electronic states, 2 runs (96 to 109 atoms): 1,484 to 1,715 s each on 16 vCPUs (Intel Xeon).", "r²SCAN+rVV10 force constants by finite differences in our DFT code, 2 runs (96 to 109 atoms): 372 to 868 s each on 16 vCPUs (AMD EPYC, Intel Xeon).", "r²SCAN+rVV10 force constants by finite differences in our DFT code (13 atoms): 209 s on 8 vCPUs (AMD EPYC).", "search for the lowest product with the learned potential PET-MAD and D3(BJ) (109 atoms): 324 s on 16 vCPUs (Intel Xeon)."]}